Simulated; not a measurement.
{"formula": "HfSiO4", "space_group": "I4_1/amd", "property": "point defect", "of": {"defect": "Co on Hf's site"}, "method": {"name": "r²SCAN supercell at one k-point, searched from several starting structures in PBEsol, corrected for its size, and set against HSE06's band edges", "program": "VASP 6.6.1, with our DFT code for the band edges and the permittivity, and pydefect 0.10.1 for the correction", "known_error": "Twenty-nine levels of Ti to Cu, nearly all in tetrahedral semiconductors, were 0.2 eV from measured ones on average, but both in gaps of over 3.5 eV were 0.8 too high; formation energies were 0.5 eV off for Schottky and Frenkel pairs, nearly all in halides, and a like calculation of neutral oxygen vacancies was 0.8 eV off."}, "notes": ["Only the nearest neighbours are listed, so longer bonds may be left out.", "The remaining notes are on the crystal's structure and ground state.", "The gap in r²SCAN is typically 20 to 30% too narrow, by our tests."], "caution": "Some of these results are doubtful; see the notes after them.", "structure": {"origin_choice": 2, "cell": {"a": 6.582, "c": 5.971}, "sites": [["Hf", "4a", 0, 0.75, 0.125], ["Si", "4b", 0, 0.25, 0.375], ["O", "16h", 0, 0.0654, 0.1949]], "relaxed_in": "r²SCAN", "starting_structure": "a measured one from the Crystallography Open Database"}, "values": {"stable_charges": null, "transition_levels": null}, "ground_state": {"method": "r²SCAN", "program": "our DFT code", "energy_above_hull_meV_per_atom": 0, "magnetic_order": "none"}, "notes_on_the_results": {"notes": ["Charges from +3 to −3 were calculated, in a supercell of 96 atoms whose images lie 11.1 Å apart. There, at one mean-value k-point, away from Γ, VASP relaxed 41 defect structures with PBEsol, and then, with r²SCAN, the best at each charge that the defect held. A relaxation stops, often at its first step in the second functional, once it is predicted to gain under 4 meV more in the first or 8 meV in the second, and that gain is counted. One that runs out of steps may have up to 50 meV left. The size correction (after Kumagai and Oba) uses a static permittivity of 11.6.", "The band edges are HSE06's, by our DFT code, 7.2 eV apart. Aligned by the mean electrostatic potential, HSE06's valence-band top lies 0.81 eV below r²SCAN's, and its conduction-band bottom 0.50 eV above r²SCAN's, whose gap is 5.94 eV with the supercell's settings. These values leave out spin–orbit coupling, which hardly changes the ground state's gap. Unless it is said below, a deep level stays put while those edges move, so its depth changes by that edge's shift.", "The defect's levels aren't settled, since at a charge of +2 and +1 a run didn't finish or didn't settle.", "The study goes on without counting those runs of the defect, so none of the numbers below is settled. That leaves no calculated state at a charge of +1, though one there may be stable. It may lie far lower, so any formation energy below may be far too high, and any charge beyond those that were calculated is a guess. As the Fermi level rises through the gap, the defect's charge goes from +3 to +2, then 0, then −1, then −2, then −3. (+3/+2) lies 0.13 eV above the valence-band top and 7.12 eV below the conduction-band bottom. (+2/0) isn't settled: at a charge of +1, a state that holds its electron may be missing. Whatever that state's energy, the charges +2 and 0 cross 0.22 eV above the valence-band top and 7.03 eV below the conduction-band bottom. The charge of 0 may not be stable at all, since the state at a charge of +1 may lie lower. (0/−1) lies 1.45 eV above the valence-band top and 5.80 eV below the conduction-band bottom. (−1/−2) lies 2.92 eV above the valence-band top and 4.32 eV below the conduction-band bottom. (−2/−3) lies 6.52 eV above the valence-band top and 0.73 eV below the conduction-band bottom.", "At a charge of −1, with four unpaired electrons and 79% of the atoms' spin on one Co, it has 6 O at 2.05 to 2.15 Å, where Hf had 8 O at 2.12 to 2.26 Å (of which 2 O are now 2.61 Å away). At a charge of −2, with three unpaired electrons and 92% of the atoms' spin on one Co, it has 6 O at 2.13 to 2.20 Å, where Hf had 8 O at 2.12 to 2.26 Å (of which 2 O are now 2.61 Å away). At a charge of 0, with five unpaired electrons and 66% of the atoms' spin on one Co, it has 8 O at 2.05 to 2.31 Å, where Hf had 8 O at 2.12 to 2.26 Å. At a charge of −3, with two unpaired electrons and 94% of the atoms' spin on one Co, it has 6 O at 2.14 to 2.32 Å, where Hf had 8 O at 2.12 to 2.26 Å (of which 2 O are now 2.84 Å away), and lies 0.4 Å off the site. At a charge of +2, with one unpaired electron and 63% of the atoms' spin on one Co, it has 5 O at 1.75 to 1.96 Å, where Hf had 8 O at 2.12 to 2.26 Å (of which 3 O are now 2.65 to 2.70 Å away), and lies 0.5 Å off the site, and one O atom has moved 1.2 Å towards the defect's site.", "Formation energy, not settled: 1.19 eV with the Fermi level in mid-gap (3.50 eV at the valence-band top and −6.78 eV at the conduction-band bottom), under the conditions of growth that favour the defect most, with chemical potentials, counted from the elements at 0 K, of −1.72 eV for Co and −9.44 eV for Hf, in equilibrium with O₂ gas at 1000 K and 1 bar, solid SiO₂ from the Materials Project and solid Co₃O₄ from the Materials Project. Where the energy is below zero, the defect would form until it had moved the Fermi level.", "At a charge of −1 the defect can capture an electron from the conduction-band bottom, which frees 4.32 eV. Its luminescence isn't settled, since its levels aren't, so these numbers are only for information. The atoms then move, by 1.3 amu^½ Å in mass-weighted distance, and give 0.83 eV to phonons, so the emission peaks at 3.49 eV. Of that relaxation, 0.38 eV is the correction for the cell's size, mostly for the ions' polarisation beyond it. The motion and its forces are only those within the cell. By the forces that set off that motion, the phonons' mean energy is 83 meV, and so the Huang–Rhys factor is 10.0. That makes the band 0.62 eV wide at half its height in the cold, and 0.64 eV at 300 K. The two states' parabolas cross 3.7 eV up, which is the classical barrier to capture without light. Any error in HSE06's gap passes into these energies.", "At a charge of +2 at least one starting structure didn't settle, or rearranged the whole cell, and is left out. Where Co has a partly filled d or f shell, its levels are less sure, since r²SCAN misplaces such a shell. That near the valence-band top, and at so high a charge, (+3/+2) may not lie in the gap at all, given the error of the correction for the cell's size."]}, "run_times": {"this_property": ["Our DFT code, r²SCAN single point (12 atoms, 4×4×4 k-mesh): 4 s on 4 vCPUs (AMD EPYC 9R45).", "Our DFT code, HSE06 single point with band energies (12 atoms, 45 k-points, bands at 6 k-points): 41 s on 16 vCPUs (AMD EPYC).", "Our DFT code, r²SCAN single point with band energies (12 atoms, 192 k-points, bands at 4 k-points): 10 s on 4 vCPUs (AMD EPYC).", "Our DFT code, r²SCAN DFPT Γ-point phonons, permittivity and Born charges with their ground state (12 atoms, 4×4×4 k-mesh, further k-points of its own for the field's response): 31 s on 4 vCPUs (AMD EPYC 9R45).", "pydefect, finite-size charge corrections, 44 runs: 1 to 3 s each on 4 vCPUs, summing to 1.8 min.", "Its runs, timed or not, include those on the perfect crystal, and any on an element, but not those behind its hull of competing phases."]}}